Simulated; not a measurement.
{"formula": "Li4CoAlO6", "space_group": "C2", "property": "effective masses", "method": {"name": "r²SCAN+U without spin–orbit coupling or phonons, as the bare bands' conductivity masses, averaged over each edge's carriers at 300 K", "program": "The DFT code and BoltzTraP2 26.3.1"}, "notes": ["A carrier's mass is the harmonic mean over directions.", "The distance to the next band is the least at one k-point, among the states within 0.1 eV of the edge.", "The moments are held in their order, which a real crystal may have lost at 300 K. Another order, even of nearly the same energy, can halve or double a heavy mass.", "These masses can depend strongly on the U, and with the same U two codes differed by a quarter in one of our tests. Real carriers in such a crystal may hop as small polarons, which are left out.", "The remaining notes are on the crystal's structure and ground state.", "In our tests on oxides, the gap in r²SCAN with a U missed measured ones by 0.5 eV on average, and was about as often too wide as too narrow.", "r²SCAN+U can choose the wrong magnetic order, or give one to a crystal that really has none."], "caution": "Some of these results are doubtful; see the notes after them.", "structure": {"cell": {"a": 4.87, "b": 8.443, "c": 4.975, "beta": 109.21}, "sites": [["Li", "2a", 0, 0, 0], ["Li", "2a", 0, 0.3223, 0], ["Li", "2a", 0, 0.6434, 0], ["Li", "2b", 0, 0.1593, 0.5], ["Co", "2b", 0, 0.4913, 0.5], ["Al", "2b", 0, 0.8243, 0.5], ["O", "4c", 0.2138, 0.6567, 0.7262], ["O", "4c", 0.2415, 0.479, 0.2805], ["O", "4c", 0.2477, 0.8405, 0.277]], "relaxed_in": "r²SCAN+U (U = 2.3 eV on Co)", "starting_structure": "a calculated one from the Open Quantum Materials Database"}, "values": {"electron_mass_mₑ": 8.8, "electron_masses_by_direction_mₑ": {"along b": 4.9, "normal to the bc plane": 11, "along c": 22}, "electron_density_of_states_mass_mₑ": 9.9, "effective_density_of_conduction_states_at_300_K_per_cm3": 7.8e+20, "distance_to_the_next_conduction_band_of_its_spin_eV": 0.01, "hole_mass_mₑ": 3.4, "hole_masses_by_direction_mₑ": {"at 15° from [101]": 2.1, "along b": 4.3, "at 14° from [10−1]": 5.5}, "hole_density_of_states_mass_mₑ": 5.3, "effective_density_of_valence_states_at_300_K_per_cm3": 3e+20, "distance_to_the_next_valence_band_of_its_spin_eV": 0.12}, "ground_state": {"method": "r²SCAN+U", "program": "dft", "energy_above_hull_meV_per_atom": 35, "magnetic_order": "antiferromagnetic"}, "notes_on_the_results": {"notes": ["The gap of these bands, 1.03 eV, is well under HSE06's, 2.12, but HSE06 can overstate the gaps of such compounds, so either may be the nearer.", "The magnetic cell is twice as large as the crystal's primitive cell. That folds the bands, so the next band can be the same one, brought from another wavevector."], "on_the_method": {"known_error": "We have no test on magnets or on bands as narrow as its electrons' and holes', whose masses depend strongly on the functional and the U, and whose real carriers often hop as small polarons."}}, "run_times": {"this_property": ["r²SCAN+U single point with band energies, 6 runs (24 atoms, 256 k-points, spin-polarised): from 19 s (bands at 2 k-points) to 2.0 min (bands at 320 k-points) on 16 vCPUs (Intel Xeon), summing to 6.0 min.", "BoltzTraP2, band interpolation and Boltzmann transport (24 atoms, 14 bands, 387 irreducible k-points): 10 s on 4 vCPUs (AMD EPYC).", "Together these used 96 vCPU-minutes."]}}